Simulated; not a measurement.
{"formula": "CrH2P3O10", "space_group": "P2_1/c", "property": "infrared spectrum", "method": {"name": "r²SCAN+U (U = 1 eV on Cr), from the harmonic vibrations at Γ and the Born charges, with those charges from Berry phases, and with the electronic permittivity in HSE06", "program": "dft", "known_error": "In our tests of r²SCAN on 200 measured infrared and Raman lines of 41 crystals, half of the frequencies were within 1.6% and nine in ten within 7%, soft ones worst, but no intensity was compared with a measurement; none of those tests was on a magnet."}, "notes": ["In our tests HSE06's electronic permittivity was 5% below the measured one in MnO, and 7 to 25% below PBEsol+U's in four oxides.", "By symmetry, the optical modes are 48Ag + 48Bg, seen in Raman spectra alone; and 47Au + 46Bu, seen in infrared spectra alone.", "Only a few kinds of bond are examined in naming a mode's motion, so it may also stretch others.", "The lines are at their harmonic, transverse frequencies. Stability away from Γ wasn't calculated. Intensities are areas, averaged over directions and for a mole of the formula as it's written. A relative one has the largest as 100, and is null where symmetry forbids the line. Brackets give the direction of the field that is absorbed. Only the main shares of the kinetic energy are given.", "Harmonic stretches of bonds to H lie several per cent above the real ones.", "The remaining notes are on the crystal's structure and ground state.", "In our tests on oxides, the gap in r²SCAN with a U missed measured ones by 0.5 eV on average, and was about as often too wide as too narrow.", "r²SCAN+U can choose the wrong magnetic order, or give one to a crystal that really has none."], "caution": "The crystal's structure or ground state is in some doubt; see the notes after the results.", "structure": {"cell": {"a": 7.367, "b": 8.723, "c": 12.39, "beta": 113}, "sites": [["Cr", "4e", 0.2452, 0.0682, 0.2063], ["H", "4e", 0.2237, 0.137, 0.4448], ["H", "4e", 0.25, 0.6822, 0.8873], ["P", "4e", 0.1423, 0.1127, 0.7935], ["P", "4e", 0.2081, 0.6179, 0.4781], ["P", "4e", 0.353, 0.1085, 0.6359], ["O", "4e", 0.0108, 0.1447, 0.0761], ["O", "4e", 0.0752, 0.5803, 0.7509], ["O", "4e", 0.1983, 0.2206, 0.3142], ["O", "4e", 0.2025, 0.0826, 0.5085], ["O", "4e", 0.228, 0.0396, 0.7071], ["O", "4e", 0.2564, 0.0286, 0.9135], ["O", "4e", 0.299, 0.5837, 0.6064], ["O", "4e", 0.3237, 0.7541, 0.4555], ["O", "4e", 0.3992, 0.2257, 0.1688], ["O", "4e", 0.4704, -0.0078, 0.3395]], "relaxed_in": "r²SCAN+U (U = 1 eV on Cr)", "starting_structure": "a calculated one from the Materials Project"}, "values": {"infrared_active_lines": 93, "strongest_line_cm-1": 3338, "its_intensity_km_per_mol": 2078, "total_intensity_km_per_mol": 15072, "highest_polar_longitudinal_frequency_cm-1": 3496, "lines": [{"frequency_cm-1": 56, "symmetry": "Bg", "relative_intensity": null, "raman_active": true, "kinetic_energy": "O 56%, P 28%, Cr 15%", "motion": "shifts H₂P₃O₁₀ groups"}, {"frequency_cm-1": 58, "symmetry": "Ag", "relative_intensity": null, "raman_active": true, "kinetic_energy": "O 64%, P 25%"}, {"frequency_cm-1": 65, "symmetry": "Ag", "relative_intensity": null, "raman_active": true, "kinetic_energy": "O 67%, P 22%"}, {"frequency_cm-1": 76, "symmetry": "Au (∥ b)", "relative_intensity": 0, "raman_active": false, "kinetic_energy": "O 62%, P 28%", "motion": "shifts H₂P₃O₁₀ groups"}, {"frequency_cm-1": 85, "symmetry": "Bg", "relative_intensity": null, "raman_active": true, "kinetic_energy": "O 78%"}, {"frequency_cm-1": 86, "symmetry": "Bu (⊥ b)", "relative_intensity": 0, "raman_active": false, "kinetic_energy": "O 84%", "motion": "bends H₂P₃O₁₀ groups"}, {"frequency_cm-1": 92, "symmetry": "Au (∥ b)", "relative_intensity": 0, "raman_active": false, "kinetic_energy": "O 65%, P 19%"}, {"frequency_cm-1": 100, "symmetry": "Ag", "relative_intensity": null, "raman_active": true, "kinetic_energy": "O 67%, P 23%"}, {"frequency_cm-1": 105, "symmetry": "Bg", "relative_intensity": null, "raman_active": true, "kinetic_energy": "O 74%", "motion": "bends H₂P₃O₁₀ groups"}, {"frequency_cm-1": 107, "symmetry": "Au (∥ b)", "relative_intensity": 0, "raman_active": false, "kinetic_energy": "O 77%, P 18%"}, {"frequency_cm-1": 119, "symmetry": "Bg", "relative_intensity": null, "raman_active": true, "kinetic_energy": "O 65%, P 29%", "motion": "shifts H₂P₃O₁₀ groups"}, {"frequency_cm-1": 123, "symmetry": "Ag", "relative_intensity": null, "raman_active": true, "kinetic_energy": "O 76%"}, {"frequency_cm-1": 124, "symmetry": "Au (∥ b)", "relative_intensity": 0, "raman_active": false, "kinetic_energy": "O 76%, P 20%", "motion": "bends H₂P₃O₁₀ groups"}, {"frequency_cm-1": 127, "symmetry": "Bu (⊥ b)", "relative_intensity": 0, "raman_active": false, "kinetic_energy": "O 78%, P 17%", "motion": "bends H₂P₃O₁₀ groups"}, {"frequency_cm-1": 140, "symmetry": "Ag", "relative_intensity": null, "raman_active": true, "kinetic_energy": "O 77%", "motion": "bends H₂P₃O₁₀ groups"}, {"frequency_cm-1": 142, "symmetry": "Au (∥ b)", "relative_intensity": 0, "raman_active": false, "kinetic_energy": "O 75%, P 19%", "motion": "bends H₂P₃O₁₀ groups"}, {"frequency_cm-1": 144, "symmetry": "Bg", "relative_intensity": null, "raman_active": true, "kinetic_energy": "O 79%, P 18%"}, {"frequency_cm-1": 145, "symmetry": "Bu (⊥ b)", "relative_intensity": 0, "raman_active": false, "kinetic_energy": "O 71%, P 22%"}, {"frequency_cm-1": 149, "symmetry": "Bu (⊥ b)", "relative_intensity": 0, "raman_active": false, "kinetic_energy": "O 82%, P 17%", "motion": "bends H₂P₃O₁₀ groups"}, {"frequency_cm-1": 153, "symmetry": "Ag", "relative_intensity": null, "raman_active": true, "kinetic_energy": "O 74%, P 23%"}, {"frequency_cm-1": 156, "symmetry": "Bg", "relative_intensity": null, "raman_active": true, "kinetic_energy": "O 78%, P 20%", "motion": "bends H₂P₃O₁₀ groups"}, {"frequency_cm-1": 163, "symmetry": "Au (∥ b)", "relative_intensity": 0, "raman_active": false, "kinetic_energy": "O 75%", "motion": "bends H₂P₃O₁₀ groups"}, {"frequency_cm-1": 169, "symmetry": "Ag", "relative_intensity": null, "raman_active": true, "kinetic_energy": "O 79%, P 19%"}, {"frequency_cm-1": 175, "symmetry": "Bu (⊥ b)", "relative_intensity": 0, "raman_active": false, "kinetic_energy": "O 80%, P 16%", "motion": "turns H₂P₃O₁₀ groups"}, {"frequency_cm-1": 176, "symmetry": "Bg", "relative_intensity": null, "raman_active": true, "kinetic_energy": "O 67%, P 18%"}, {"frequency_cm-1": 180, "symmetry": "Ag", "relative_intensity": null, "raman_active": true, "kinetic_energy": "O 61%, P 25%"}, {"frequency_cm-1": 183, "symmetry": "Bu (⊥ b)", "relative_intensity": 0, "raman_active": false, "kinetic_energy": "O 79%, P 16%", "motion": "bends H₂P₃O₁₀ groups"}, {"frequency_cm-1": 191, "symmetry": "Bg", "relative_intensity": null, "raman_active": true, "kinetic_energy": "O 78%"}, {"frequency_cm-1": 196, "symmetry": "Au (∥ b)", "relative_intensity": 0, "raman_active": false, "kinetic_energy": "O 84%", "motion": "bends H₂P₃O₁₀ groups"}, {"frequency_cm-1": 197, "symmetry": "Au (∥ b)", "relative_intensity": 0, "raman_active": false, "kinetic_energy": "O 86%", "motion": "bends H₂P₃O₁₀ groups"}, {"frequency_cm-1": 198, "symmetry": "Bg", "relative_intensity": null, "raman_active": true, "kinetic_energy": "O 74%, P 24%"}, {"frequency_cm-1": 200, "symmetry": "Bu (⊥ b)", "relative_intensity": 0, "raman_active": false, "kinetic_energy": "O 76%, P 15%", "motion": "bends H₂P₃O₁₀ groups"}, {"frequency_cm-1": 203, "symmetry": "Ag", "relative_intensity": null, "raman_active": true, "kinetic_energy": "O 79%, P 16%"}, {"frequency_cm-1": 205, "symmetry": "Bg", "relative_intensity": null, "raman_active": true, "kinetic_energy": "O 74%, P 17%"}, {"frequency_cm-1": 217, "symmetry": "Bu (⊥ b)", "relative_intensity": 0, "raman_active": false, "kinetic_energy": "O 76%"}, {"frequency_cm-1": 221, "symmetry": "Au (∥ b)", "relative_intensity": 0, "raman_active": false, "kinetic_energy": "O 63%, Cr 21%, P 16%"}, {"frequency_cm-1": 234, "symmetry": "Ag", "relative_intensity": null, "raman_active": true, "kinetic_energy": "O 71%, P 19%"}, {"frequency_cm-1": 236, "symmetry": "Bu (⊥ b)", "relative_intensity": 0, "raman_active": false, "kinetic_energy": "O 81%", "motion": "bends H₂P₃O₁₀ groups"}, {"frequency_cm-1": 240, "symmetry": "Ag", "relative_intensity": null, "raman_active": true, "kinetic_energy": "O 65%, Cr 26%", "motion": "bends H₂P₃O₁₀ groups"}, {"frequency_cm-1": 245, "symmetry": "Au (∥ b)", "relative_intensity": 0, "raman_active": false, "kinetic_energy": "O 76%", "motion": "bends H₂P₃O₁₀ groups"}, {"frequency_cm-1": 250, "symmetry": "Bg", "relative_intensity": null, "raman_active": true, "kinetic_energy": "O 89%", "motion": "bends H₂P₃O₁₀ groups"}, {"frequency_cm-1": 252, "symmetry": "Bu (⊥ b)", "relative_intensity": 0, "raman_active": false, "kinetic_energy": "O 77%, P 20%", "motion": "bends H₂P₃O₁₀ groups"}, {"frequency_cm-1": 260, "symmetry": "Bg", "relative_intensity": null, "raman_active": true, "kinetic_energy": "O 76%, P 18%", "motion": "bends H₂P₃O₁₀ groups"}, {"frequency_cm-1": 260, "symmetry": "Ag", "relative_intensity": null, "raman_active": true, "kinetic_energy": "O 77%, P 21%", "motion": "bends H₂P₃O₁₀ groups"}, {"frequency_cm-1": 267, "symmetry": "Ag", "relative_intensity": null, "raman_active": true, "kinetic_energy": "O 83%", "motion": "bends H₂P₃O₁₀ groups"}, {"frequency_cm-1": 268, "symmetry": "Au (∥ b)", "relative_intensity": 0, "raman_active": false, "kinetic_energy": "O 86%", "motion": "bends H₂P₃O₁₀ groups"}, {"frequency_cm-1": 275, "symmetry": "Au (∥ b)", "relative_intensity": 0, "raman_active": false, "kinetic_energy": "O 85%", "motion": "bends H₂P₃O₁₀ groups"}, {"frequency_cm-1": 278, "symmetry": "Bg", "relative_intensity": null, "raman_active": true, "kinetic_energy": "O 80%", "motion": "bends H₂P₃O₁₀ groups"}, {"frequency_cm-1": 284, "symmetry": "Bu (⊥ b)", "relative_intensity": 3, "raman_active": false, "kinetic_energy": "O 83%", "motion": "bends H₂P₃O₁₀ groups"}, {"frequency_cm-1": 294, "symmetry": "Au (∥ b)", "relative_intensity": 0, "raman_active": false, "kinetic_energy": "O 68%, Cr 16%", "motion": "bends H₂P₃O₁₀ groups"}, {"frequency_cm-1": 299, "symmetry": "Bg", "relative_intensity": null, "raman_active": true, "kinetic_energy": "O 54%, Cr 42%"}, {"frequency_cm-1": 300, "symmetry": "Ag", "relative_intensity": null, "raman_active": true, "kinetic_energy": "O 68%, Cr 28%", "motion": "bends H₂P₃O₁₀ groups"}, {"frequency_cm-1": 303, "symmetry": "Bu (⊥ b)", "relative_intensity": 1, "raman_active": false, "kinetic_energy": "O 50%, Cr 41%"}, {"frequency_cm-1": 311, "symmetry": "Ag", "relative_intensity": null, "raman_active": true, "kinetic_energy": "O 67%, Cr 18%", "motion": "bends H₂P₃O₁₀ groups"}, {"frequency_cm-1": 316, "symmetry": "Au (∥ b)", "relative_intensity": 1, "raman_active": false, "kinetic_energy": "O 85%", "motion": "bends H₂P₃O₁₀ groups"}, {"frequency_cm-1": 317, "symmetry": "Bu (⊥ b)", "relative_intensity": 2, "raman_active": false, "kinetic_energy": "O 58%, Cr 35%"}, {"frequency_cm-1": 319, "symmetry": "Bg", "relative_intensity": null, "raman_active": true, "kinetic_energy": "O 58%, Cr 31%"}, {"frequency_cm-1": 320, "symmetry": "Ag", "relative_intensity": null, "raman_active": true, "kinetic_energy": "O 54%, Cr 39%"}, {"frequency_cm-1": 324, "symmetry": "Ag", "relative_intensity": null, "raman_active": true, "kinetic_energy": "O 81%", "motion": "bends H₂P₃O₁₀ groups"}, {"frequency_cm-1": 329, "symmetry": "Au (∥ b)", "relative_intensity": 2, "raman_active": false, "kinetic_energy": "O 48%, Cr 41%"}, {"frequency_cm-1": 332, "symmetry": "Bg", "relative_intensity": null, "raman_active": true, "kinetic_energy": "O 85%", "motion": "bends H₂P₃O₁₀ groups"}, {"frequency_cm-1": 335, "symmetry": "Bu (⊥ b)", "relative_intensity": 6, "raman_active": false, "kinetic_energy": "O 51%, Cr 33%", "motion": "bends H₂P₃O₁₀ groups"}, {"frequency_cm-1": 340, "symmetry": "Bu (⊥ b)", "relative_intensity": 2, "raman_active": false, "kinetic_energy": "O 85%", "motion": "bends H₂P₃O₁₀ groups"}, {"frequency_cm-1": 342, "symmetry": "Bg", "relative_intensity": null, "raman_active": true, "kinetic_energy": "O 47%, Cr 36%, P 15%"}, {"frequency_cm-1": 349, "symmetry": "Au (∥ b)", "relative_intensity": 2, "raman_active": false, "kinetic_energy": "O 73%, Cr 16%", "motion": "bends H₂P₃O₁₀ groups"}, {"frequency_cm-1": 355, "symmetry": "Ag", "relative_intensity": null, "raman_active": true, "kinetic_energy": "O 93%", "motion": "bends H₂P₃O₁₀ groups"}, {"frequency_cm-1": 356, "symmetry": "Bu (⊥ b)", "relative_intensity": 0, "raman_active": false, "kinetic_energy": "O 89%", "motion": "bends H₂P₃O₁₀ groups"}, {"frequency_cm-1": 358, "symmetry": "Bg", "relative_intensity": null, "raman_active": true, "kinetic_energy": "O 81%", "motion": "bends H₂P₃O₁₀ groups"}, {"frequency_cm-1": 358, "symmetry": "Au (∥ b)", "relative_intensity": 1, "raman_active": false, "kinetic_energy": "O 57%, Cr 28%", "motion": "bends H₂P₃O₁₀ groups"}, {"frequency_cm-1": 362, "symmetry": "Ag", "relative_intensity": null, "raman_active": true, "kinetic_energy": "O 65%, Cr 18%, P 15%", "motion": "bends H₂P₃O₁₀ groups"}, {"frequency_cm-1": 364, "symmetry": "Bu (⊥ b)", "relative_intensity": 1, "raman_active": false, "kinetic_energy": "O 62%, Cr 22%", "motion": "bends H₂P₃O₁₀ groups"}, {"frequency_cm-1": 365, "symmetry": "Au (∥ b)", "relative_intensity": 0, "raman_active": false, "kinetic_energy": "O 80%", "motion": "bends H₂P₃O₁₀ groups"}, {"frequency_cm-1": 367, "symmetry": "Bg", "relative_intensity": null, "raman_active": true, "kinetic_energy": "O 78%", "motion": "bends H₂P₃O₁₀ groups"}, {"frequency_cm-1": 370, "symmetry": "Bu (⊥ b)", "relative_intensity": 2, "raman_active": false, "kinetic_energy": "O 79%", "motion": "bends H₂P₃O₁₀ groups"}, {"frequency_cm-1": 382, "symmetry": "Bg", "relative_intensity": null, "raman_active": true, "kinetic_energy": "O 55%, Cr 26%, P 18%", "motion": "bends H₂P₃O₁₀ groups"}, {"frequency_cm-1": 382, "symmetry": "Ag", "relative_intensity": null, "raman_active": true, "kinetic_energy": "O 81%", "motion": "bends H₂P₃O₁₀ groups"}, {"frequency_cm-1": 387, "symmetry": "Au (∥ b)", "relative_intensity": 2, "raman_active": false, "kinetic_energy": "O 62%, Cr 20%, P 17%", "motion": "bends H₂P₃O₁₀ groups"}, {"frequency_cm-1": 389, "symmetry": "Au (∥ b)", "relative_intensity": 0, "raman_active": false, "kinetic_energy": "O 86%", "motion": "bends H₂P₃O₁₀ groups"}, {"frequency_cm-1": 395, "symmetry": "Bg", "relative_intensity": null, "raman_active": true, "kinetic_energy": "O 90%", "motion": "bends H₂P₃O₁₀ groups"}, {"frequency_cm-1": 403, "symmetry": "Ag", "relative_intensity": null, "raman_active": true, "kinetic_energy": "O 77%", "motion": "bends H₂P₃O₁₀ groups"}, {"frequency_cm-1": 411, "symmetry": "Bu (⊥ b)", "relative_intensity": 5, "raman_active": false, "kinetic_energy": "O 80%", "motion": "bends H₂P₃O₁₀ groups"}, {"frequency_cm-1": 440, "symmetry": "Au (∥ b)", "relative_intensity": 0, "raman_active": false, "kinetic_energy": "O 68%, P 23%", "motion": "bends H₂P₃O₁₀ groups"}, {"frequency_cm-1": 446, "symmetry": "Bg", "relative_intensity": null, "raman_active": true, "kinetic_energy": "O 70%, P 25%", "motion": "bends H₂P₃O₁₀ groups"}, {"frequency_cm-1": 453, "symmetry": "Bu (⊥ b)", "relative_intensity": 0, "raman_active": false, "kinetic_energy": "O 64%, P 24%", "motion": "bends H₂P₃O₁₀ groups"}, {"frequency_cm-1": 457, "symmetry": "Ag", "relative_intensity": null, "raman_active": true, "kinetic_energy": "O 67%, P 19%", "motion": "bends H₂P₃O₁₀ groups"}, {"frequency_cm-1": 467, "symmetry": "Bu (⊥ b)", "relative_intensity": 10, "raman_active": false, "kinetic_energy": "O 57%, P 23%", "motion": "bends H₂P₃O₁₀ groups"}, {"frequency_cm-1": 470, "symmetry": "Au (∥ b)", "relative_intensity": 2, "raman_active": false, "kinetic_energy": "O 70%, P 25%", "motion": "bends H₂P₃O₁₀ groups"}, {"frequency_cm-1": 473, "symmetry": "Bu (⊥ b)", "relative_intensity": 7, "raman_active": false, "kinetic_energy": "O 70%, P 25%", "motion": "bends H₂P₃O₁₀ groups"}, {"frequency_cm-1": 473, "symmetry": "Ag", "relative_intensity": null, "raman_active": true, "kinetic_energy": "O 62%, P 26%", "motion": "bends H₂P₃O₁₀ groups"}, {"frequency_cm-1": 478, "symmetry": "Bg", "relative_intensity": null, "raman_active": true, "kinetic_energy": "O 65%, P 26%", "motion": "bends H₂P₃O₁₀ groups"}, {"frequency_cm-1": 490, "symmetry": "Ag", "relative_intensity": null, "raman_active": true, "kinetic_energy": "O 68%, P 22%", "motion": "bends H₂P₃O₁₀ groups"}, {"frequency_cm-1": 493, "symmetry": "Au (∥ b)", "relative_intensity": 9, "raman_active": false, "kinetic_energy": "O 65%, P 19%", "motion": "bends H₂P₃O₁₀ groups"}, {"frequency_cm-1": 498, "symmetry": "Bg", "relative_intensity": null, "raman_active": true, "kinetic_energy": "O 74%, P 21%", "motion": "bends H₂P₃O₁₀ groups"}, {"frequency_cm-1": 506, "symmetry": "Au (∥ b)", "relative_intensity": 8, "raman_active": false, "kinetic_energy": "O 49%, H 33%, P 17%", "motion": "bends H₂P₃O₁₀ groups"}, {"frequency_cm-1": 511, "symmetry": "Ag", "relative_intensity": null, "raman_active": true, "kinetic_energy": "O 51%, H 39%", "motion": "bends H₂P₃O₁₀ groups"}, {"frequency_cm-1": 511, "symmetry": "Bg", "relative_intensity": null, "raman_active": true, "kinetic_energy": "O 51%, H 36%", "motion": "bends H₂P₃O₁₀ groups"}, {"frequency_cm-1": 517, "symmetry": "Bu (⊥ b)", "relative_intensity": 9, "raman_active": false, "kinetic_energy": "O 57%, H 34%", "motion": "bends H₂P₃O₁₀ groups"}, {"frequency_cm-1": 521, "symmetry": "Ag", "relative_intensity": null, "raman_active": true, "kinetic_energy": "O 71%, P 22%", "motion": "bends H₂P₃O₁₀ groups"}, {"frequency_cm-1": 522, "symmetry": "Bu (⊥ b)", "relative_intensity": 7, "raman_active": false, "kinetic_energy": "O 70%, P 21%", "motion": "bends H₂P₃O₁₀ groups"}, {"frequency_cm-1": 526, "symmetry": "Au (∥ b)", "relative_intensity": 0, "raman_active": false, "kinetic_energy": "O 70%, P 16%", "motion": "bends H₂P₃O₁₀ groups"}, {"frequency_cm-1": 527, "symmetry": "Bg", "relative_intensity": null, "raman_active": true, "kinetic_energy": "O 67%, P 22%", "motion": "bends H₂P₃O₁₀ groups"}, {"frequency_cm-1": 527, "symmetry": "Ag", "relative_intensity": null, "raman_active": true, "kinetic_energy": "O 55%, P 25%", "motion": "bends H₂P₃O₁₀ groups"}, {"frequency_cm-1": 538, "symmetry": "Au (∥ b)", "relative_intensity": 3, "raman_active": false, "kinetic_energy": "O 67%, P 18%", "motion": "bends H₂P₃O₁₀ groups"}, {"frequency_cm-1": 551, "symmetry": "Bg", "relative_intensity": null, "raman_active": true, "kinetic_energy": "O 60%, H 27%", "motion": "bends H₂P₃O₁₀ groups"}, {"frequency_cm-1": 553, "symmetry": "Ag", "relative_intensity": null, "raman_active": true, "kinetic_energy": "O 66%, P 15%", "motion": "bends H₂P₃O₁₀ groups"}, {"frequency_cm-1": 557, "symmetry": "Bu (⊥ b)", "relative_intensity": 20, "raman_active": false, "kinetic_energy": "O 69%, P 21%", "motion": "bends H₂P₃O₁₀ groups"}, {"frequency_cm-1": 561, "symmetry": "Au (∥ b)", "relative_intensity": 12, "raman_active": false, "kinetic_energy": "O 77%, P 16%", "motion": "bends H₂P₃O₁₀ groups"}, {"frequency_cm-1": 562, "symmetry": "Bu (⊥ b)", "relative_intensity": 15, "raman_active": false, "kinetic_energy": "O 58%, H 22%, P 15%", "motion": "bends H₂P₃O₁₀ groups"}, {"frequency_cm-1": 563, "symmetry": "Bg", "relative_intensity": null, "raman_active": true, "kinetic_energy": "O 63%, H 17%", "motion": "bends H₂P₃O₁₀ groups"}, {"frequency_cm-1": 575, "symmetry": "Bu (⊥ b)", "relative_intensity": 4, "raman_active": false, "kinetic_energy": "O 50%, H 21%, P 18%", "motion": "bends H₂P₃O₁₀ groups"}, {"frequency_cm-1": 580, "symmetry": "Bg", "relative_intensity": null, "raman_active": true, "kinetic_energy": "O 69%, P 23%", "motion": "bends H₂P₃O₁₀ groups"}, {"frequency_cm-1": 587, "symmetry": "Ag", "relative_intensity": null, "raman_active": true, "kinetic_energy": "O 57%, H 25%", "motion": "bends H₂P₃O₁₀ groups"}, {"frequency_cm-1": 587, "symmetry": "Au (∥ b)", "relative_intensity": 0, "raman_active": false, "kinetic_energy": "O 42%, H 36%, P 16%", "motion": "bends H₂P₃O₁₀ groups"}, {"frequency_cm-1": 592, "symmetry": "Au (∥ b)", "relative_intensity": 0, "raman_active": false, "kinetic_energy": "O 62%, P 19%", "motion": "bends H₂P₃O₁₀ groups"}, {"frequency_cm-1": 594, "symmetry": "Bu (⊥ b)", "relative_intensity": 3, "raman_active": false, "kinetic_energy": "O 65%, P 23%", "motion": "bends H₂P₃O₁₀ groups"}, {"frequency_cm-1": 598, "symmetry": "Ag", "relative_intensity": null, "raman_active": true, "kinetic_energy": "O 63%, P 18%", "motion": "bends H₂P₃O₁₀ groups"}, {"frequency_cm-1": 604, "symmetry": "Bu (⊥ b)", "relative_intensity": 0, "raman_active": false, "kinetic_energy": "O 77%, P 18%", "motion": "bends H₂P₃O₁₀ groups"}, {"frequency_cm-1": 610, "symmetry": "Ag", "relative_intensity": null, "raman_active": true, "kinetic_energy": "O 75%, P 20%", "motion": "bends H₂P₃O₁₀ groups"}, {"frequency_cm-1": 611, "symmetry": "Au (∥ b)", "relative_intensity": 0, "raman_active": false, "kinetic_energy": "O 73%, P 17%", "motion": "bends H₂P₃O₁₀ groups"}, {"frequency_cm-1": 616, "symmetry": "Bg", "relative_intensity": null, "raman_active": true, "kinetic_energy": "O 60%, P 22%", "motion": "bends H₂P₃O₁₀ groups"}, {"frequency_cm-1": 619, "symmetry": "Bg", "relative_intensity": null, "raman_active": true, "kinetic_energy": "O 72%, P 17%", "motion": "bends H₂P₃O₁₀ groups"}, {"frequency_cm-1": 649, "symmetry": "Au (∥ b)", "relative_intensity": 7, "raman_active": false, "kinetic_energy": "H 74%, O 16%", "motion": "bends H₂P₃O₁₀ groups"}, {"frequency_cm-1": 652, "symmetry": "Bg", "relative_intensity": null, "raman_active": true, "kinetic_energy": "H 78%", "motion": "bends H₂P₃O₁₀ groups"}, {"frequency_cm-1": 657, "symmetry": "Bu (⊥ b)", "relative_intensity": 6, "raman_active": false, "kinetic_energy": "H 80%", "motion": "bends H₂P₃O₁₀ groups"}, {"frequency_cm-1": 666, "symmetry": "Ag", "relative_intensity": null, "raman_active": true, "kinetic_energy": "H 80%", "motion": "bends H₂P₃O₁₀ groups"}, {"frequency_cm-1": 711, "symmetry": "Ag", "relative_intensity": null, "raman_active": true, "kinetic_energy": "O 54%, P 44%", "motion": "stretches P–O"}, {"frequency_cm-1": 713, "symmetry": "Bu (⊥ b)", "relative_intensity": 0, "raman_active": false, "kinetic_energy": "O 54%, P 43%", "motion": "stretches P–O"}, {"frequency_cm-1": 715, "symmetry": "Au (∥ b)", "relative_intensity": 0, "raman_active": false, "kinetic_energy": "O 51%, P 45%", "motion": "stretches P–O"}, {"frequency_cm-1": 723, "symmetry": "Bg", "relative_intensity": null, "raman_active": true, "kinetic_energy": "O 52%, P 41%", "motion": "stretches P–O"}, {"frequency_cm-1": 763, "symmetry": "Ag", "relative_intensity": null, "raman_active": true, "kinetic_energy": "P 55%, O 40%", "motion": "stretches P–O"}, {"frequency_cm-1": 765, "symmetry": "Bg", "relative_intensity": null, "raman_active": true, "kinetic_energy": "P 51%, O 40%", "motion": "stretches P–O"}, {"frequency_cm-1": 771, "symmetry": "Au (∥ b)", "relative_intensity": 4, "raman_active": false, "kinetic_energy": "P 55%, O 38%", "motion": "stretches P–O"}, {"frequency_cm-1": 776, "symmetry": "Bu (⊥ b)", "relative_intensity": 3, "raman_active": false, "kinetic_energy": "P 53%, O 40%", "motion": "stretches P–O"}, {"frequency_cm-1": 929, "symmetry": "Bu (⊥ b)", "relative_intensity": 39, "raman_active": false, "kinetic_energy": "O 78%, P 16%", "motion": "stretches P–O antisymmetrically"}, {"frequency_cm-1": 932, "symmetry": "Ag", "relative_intensity": null, "raman_active": true, "kinetic_energy": "O 81%, P 15%", "motion": "stretches P–O antisymmetrically"}, {"frequency_cm-1": 938, "symmetry": "Au (∥ b)", "relative_intensity": 8, "raman_active": false, "kinetic_energy": "O 81%, P 17%", "motion": "stretches P–O antisymmetrically"}, {"frequency_cm-1": 945, "symmetry": "Bg", "relative_intensity": null, "raman_active": true, "kinetic_energy": "O 75%", "motion": "stretches P–O antisymmetrically"}, {"frequency_cm-1": 952, "symmetry": "Ag", "relative_intensity": null, "raman_active": true, "kinetic_energy": "O 73%, P 16%", "motion": "stretches P–O"}, {"frequency_cm-1": 962, "symmetry": "Au (∥ b)", "relative_intensity": 9, "raman_active": false, "kinetic_energy": "O 71%, P 18%", "motion": "stretches P–O"}, {"frequency_cm-1": 970, "symmetry": "Bg", "relative_intensity": null, "raman_active": true, "kinetic_energy": "O 76%, P 19%", "motion": "stretches P–O"}, {"frequency_cm-1": 971, "symmetry": "Bu (⊥ b)", "relative_intensity": 0, "raman_active": false, "kinetic_energy": "O 76%, P 19%", "motion": "stretches P–O"}, {"frequency_cm-1": 991, "symmetry": "Bu (⊥ b)", "relative_intensity": 54, "raman_active": false, "kinetic_energy": "O 57%, P 22%, H 21%", "motion": "stretches P–O"}, {"frequency_cm-1": 1002, "symmetry": "Bg", "relative_intensity": null, "raman_active": true, "kinetic_energy": "O 58%, P 23%, H 19%", "motion": "stretches P–O"}, {"frequency_cm-1": 1011, "symmetry": "Ag", "relative_intensity": null, "raman_active": true, "kinetic_energy": "O 69%, P 19%", "motion": "stretches P–O"}, {"frequency_cm-1": 1014, "symmetry": "Au (∥ b)", "relative_intensity": 2, "raman_active": false, "kinetic_energy": "O 54%, H 24%, P 21%", "motion": "stretches P–O"}, {"frequency_cm-1": 1025, "symmetry": "Au (∥ b)", "relative_intensity": 0, "raman_active": false, "kinetic_energy": "O 71%, P 23%", "motion": "stretches P–O"}, {"frequency_cm-1": 1034, "symmetry": "Ag", "relative_intensity": null, "raman_active": true, "kinetic_energy": "O 71%, P 20%", "motion": "stretches P–O"}, {"frequency_cm-1": 1040, "symmetry": "Bg", "relative_intensity": null, "raman_active": true, "kinetic_energy": "O 63%, P 25%", "motion": "stretches P–O"}, {"frequency_cm-1": 1041, "symmetry": "Bu (⊥ b)", "relative_intensity": 10, "raman_active": false, "kinetic_energy": "O 79%, P 20%", "motion": "stretches P–O"}, {"frequency_cm-1": 1051, "symmetry": "Bg", "relative_intensity": null, "raman_active": true, "kinetic_energy": "O 74%, H 22%", "motion": "stretches P–O"}, {"frequency_cm-1": 1063, "symmetry": "Bu (⊥ b)", "relative_intensity": 28, "raman_active": false, "kinetic_energy": "O 44%, H 43%"}, {"frequency_cm-1": 1063, "symmetry": "Au (∥ b)", "relative_intensity": 6, "raman_active": false, "kinetic_energy": "O 75%, H 19%", "motion": "stretches P–O"}, {"frequency_cm-1": 1064, "symmetry": "Ag", "relative_intensity": null, "raman_active": true, "kinetic_energy": "O 48%, H 44%"}, {"frequency_cm-1": 1079, "symmetry": "Bu (⊥ b)", "relative_intensity": 2, "raman_active": false, "kinetic_energy": "O 63%, H 25%", "motion": "stretches P–O"}, {"frequency_cm-1": 1088, "symmetry": "Bg", "relative_intensity": null, "raman_active": true, "kinetic_energy": "O 47%, H 38%", "motion": "stretches P–O"}, {"frequency_cm-1": 1090, "symmetry": "Au (∥ b)", "relative_intensity": 4, "raman_active": false, "kinetic_energy": "H 57%, O 38%", "motion": "bends H₂P₃O₁₀ groups"}, {"frequency_cm-1": 1095, "symmetry": "Ag", "relative_intensity": null, "raman_active": true, "kinetic_energy": "O 55%, H 30%", "motion": "stretches P–O"}, {"frequency_cm-1": 1098, "symmetry": "Bu (⊥ b)", "relative_intensity": 11, "raman_active": false, "kinetic_energy": "O 46%, H 39%, P 15%", "motion": "stretches P–O"}, {"frequency_cm-1": 1102, "symmetry": "Ag", "relative_intensity": null, "raman_active": true, "kinetic_energy": "O 47%, H 30%, P 23%", "motion": "stretches P–O"}, {"frequency_cm-1": 1107, "symmetry": "Bg", "relative_intensity": null, "raman_active": true, "kinetic_energy": "O 44%, H 35%, P 20%", "motion": "stretches P–O"}, {"frequency_cm-1": 1110, "symmetry": "Au (∥ b)", "relative_intensity": 1, "raman_active": false, "kinetic_energy": "O 41%, H 35%, P 24%", "motion": "stretches P–O"}, {"frequency_cm-1": 1126, "symmetry": "Bu (⊥ b)", "relative_intensity": 8, "raman_active": false, "kinetic_energy": "O 54%, P 32%", "motion": "stretches P–O"}, {"frequency_cm-1": 1127, "symmetry": "Ag", "relative_intensity": null, "raman_active": true, "kinetic_energy": "O 48%, P 29%, H 23%", "motion": "stretches P–O"}, {"frequency_cm-1": 1129, "symmetry": "Au (∥ b)", "relative_intensity": 0, "raman_active": false, "kinetic_energy": "O 60%, P 30%", "motion": "stretches P–O"}, {"frequency_cm-1": 1133, "symmetry": "Au (∥ b)", "relative_intensity": 39, "raman_active": false, "kinetic_energy": "O 62%, P 36%", "motion": "stretches P–O"}, {"frequency_cm-1": 1138, "symmetry": "Bu (⊥ b)", "relative_intensity": 15, "raman_active": false, "kinetic_energy": "O 60%, P 30%", "motion": "stretches P–O"}, {"frequency_cm-1": 1140, "symmetry": "Bg", "relative_intensity": null, "raman_active": true, "kinetic_energy": "O 52%, P 33%", "motion": "stretches P–O"}, {"frequency_cm-1": 1147, "symmetry": "Bg", "relative_intensity": null, "raman_active": true, "kinetic_energy": "O 55%, P 30%", "motion": "stretches P–O"}, {"frequency_cm-1": 1151, "symmetry": "Ag", "relative_intensity": null, "raman_active": true, "kinetic_energy": "O 58%, P 38%", "motion": "stretches P–O"}, {"frequency_cm-1": 1155, "symmetry": "Au (∥ b)", "relative_intensity": 48, "raman_active": false, "kinetic_energy": "O 55%, P 43%", "motion": "stretches P–O antisymmetrically"}, {"frequency_cm-1": 1157, "symmetry": "Ag", "relative_intensity": null, "raman_active": true, "kinetic_energy": "O 57%, P 42%", "motion": "stretches P–O antisymmetrically"}, {"frequency_cm-1": 1163, "symmetry": "Bu (⊥ b)", "relative_intensity": 50, "raman_active": false, "kinetic_energy": "O 52%, P 39%", "motion": "stretches P–O antisymmetrically"}, {"frequency_cm-1": 1167, "symmetry": "Bg", "relative_intensity": null, "raman_active": true, "kinetic_energy": "O 58%, P 41%", "motion": "stretches P–O antisymmetrically"}, {"frequency_cm-1": 1175, "symmetry": "Ag", "relative_intensity": null, "raman_active": true, "kinetic_energy": "O 62%, P 35%", "motion": "stretches P–O"}, {"frequency_cm-1": 1176, "symmetry": "Au (∥ b)", "relative_intensity": 4, "raman_active": false, "kinetic_energy": "O 55%, P 35%", "motion": "stretches P–O"}, {"frequency_cm-1": 1184, "symmetry": "Bu (⊥ b)", "relative_intensity": 26, "raman_active": false, "kinetic_energy": "O 54%, P 42%", "motion": "stretches P–O antisymmetrically"}, {"frequency_cm-1": 1206, "symmetry": "Ag", "relative_intensity": null, "raman_active": true, "kinetic_energy": "O 49%, P 40%", "motion": "stretches P–O antisymmetrically"}, {"frequency_cm-1": 1207, "symmetry": "Bg", "relative_intensity": null, "raman_active": true, "kinetic_energy": "O 52%, P 41%", "motion": "stretches P–O antisymmetrically"}, {"frequency_cm-1": 1265, "symmetry": "Bg", "relative_intensity": null, "raman_active": true, "kinetic_energy": "O 58%, P 40%", "motion": "stretches P–O antisymmetrically"}, {"frequency_cm-1": 1274, "symmetry": "Au (∥ b)", "relative_intensity": 0, "raman_active": false, "kinetic_energy": "O 54%, P 42%", "motion": "stretches P–O antisymmetrically"}, {"frequency_cm-1": 1292, "symmetry": "Bu (⊥ b)", "relative_intensity": 14, "raman_active": false, "kinetic_energy": "O 56%, P 41%", "motion": "stretches P–O antisymmetrically"}, {"frequency_cm-1": 3338, "symmetry": "Bu (⊥ b)", "relative_intensity": 100, "raman_active": false, "kinetic_energy": "H 94%", "motion": "stretches O–H"}, {"frequency_cm-1": 3339, "symmetry": "Ag", "relative_intensity": null, "raman_active": true, "kinetic_energy": "H 94%", "motion": "stretches O–H"}, {"frequency_cm-1": 3350, "symmetry": "Bg", "relative_intensity": null, "raman_active": true, "kinetic_energy": "H 94%", "motion": "stretches O–H"}, {"frequency_cm-1": 3361, "symmetry": "Au (∥ b)", "relative_intensity": 8, "raman_active": false, "kinetic_energy": "H 94%", "motion": "stretches O–H"}, {"frequency_cm-1": 3478, "symmetry": "Ag", "relative_intensity": null, "raman_active": true, "kinetic_energy": "H 94%", "motion": "stretches O–H"}, {"frequency_cm-1": 3482, "symmetry": "Bu (⊥ b)", "relative_intensity": 33, "raman_active": false, "kinetic_energy": "H 94%", "motion": "stretches O–H"}, {"frequency_cm-1": 3484, "symmetry": "Au (∥ b)", "relative_intensity": 36, "raman_active": false, "kinetic_energy": "H 94%", "motion": "stretches O–H"}, {"frequency_cm-1": 3490, "symmetry": "Bg", "relative_intensity": null, "raman_active": true, "kinetic_energy": "H 94%", "motion": "stretches O–H"}]}, "ground_state": {"method": "r²SCAN+U", "program": "dft", "energy_above_hull_meV_per_atom": 0, "magnetic_order": "ferromagnetic", "kind_of_order_is_decided_in_this_method": false}, "notes_on_the_results": {"notes": ["The Born charges, as means over directions and each element's atoms, are 3.36 for Cr, 0.72 for H, 3.72 for P and −1.60 for O. A line's dipole needn't follow from the mean Born charges, since their principal values run from 0.32 to 1.55 for H, from 3.08 to 4.63 for P and from −3.30 to −0.78 for O.", "The remaining notes are on the crystal's structure and ground state.", "The magnetic order is undecided, since the lowest states are too close to rank with confidence."]}, "run_times": {"this_property": ["r²SCAN+U finite-difference Γ-point phonons with their ground state (64 atoms, 12 k-points, spin-polarised): 45 min on 16 vCPUs (Intel Xeon).", "r²SCAN+U single point with Berry-phase polarisation, 97 runs (64 atoms, 18 k-points, spin-polarised): 21 s to 2.0 min each on 16 vCPUs, summing to 90 min.", "HSE06 single point (64 atoms, 4 k-points, spin-polarised): 2.2 min on 16 vCPUs (Intel Xeon).", "HSE06 DFPT permittivity and Born charges with their ground state (64 atoms, 4 k-points, further k-points of its own for the field's response, spin-polarised): 9.1 min on 32 vCPUs (Intel Xeon).", "Together these used 41 vCPU-hours."]}}